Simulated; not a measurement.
{"formula": "Zr5NiPb3", "space_group": "P6_3/mcm", "property": "orbital make-up of the electronic states", "method": {"name": "r²SCAN, with Löwdin's projections of the states", "program": "our DFT code", "known_error": "In our tests on 61 crystals, our DFT code and VASP agreed within 0.05 eV on a centre and 1 point on a share nine times in ten, but another choice of orbitals often changes a share by 10 to 60% of itself, and typically moves a centre by 0.1 eV, or by 0.3 for an early metal's d and 0.7 for a metal's p."}, "notes": ["Our DFT code projects the states on free atoms' orbitals, made orthogonal by Löwdin's method, and our own script averages over energy, so counts and shares are approximate.", "A shell's centre is the mean energy of the middle 80% of its filled states, over all its element's atoms, and its marks are the means around their 10% and 90% points. Its count includes its share of the bonds, so a formally empty shell has one too.", "Energies are from the Fermi level, and states are counted down to −12 eV, or −17 for Zr 4d, Pb 6s and Pb 6p. A shell may have gaps between its marks, so its centre is a mean and needn't be a level. Weight in a distant band can pull a mark far out, and the centre too.", "Densities of states are of both spins, and are converged to about 5%, except beside narrow peaks and in dips. Those at the Fermi level are averaged over about 0.1 eV, so beside a steep edge they take in its tail.", "The rest of the states lies in shells that aren't named, such as most elements' outer s, or in no orbital, as between the atoms. Most metals' empty p shells aren't projected on, so their neighbours' counts and shares take in part of that weight.", "These states are calculated without spin–orbit coupling, which would split Pb 6p."], "structure": {"cell": {"a": 8.744, "c": 5.922}, "sites": [["Zr", "4d", "1/3", "2/3", 0], ["Zr", "6g", 0.2461, 0, 0.25], ["Ni", "2b", 0, 0, 0], ["Pb", "6g", 0.6073, 0, 0.25]], "relaxed_in": "r²SCAN", "starting_structure": "a calculated one from the Open Quantum Materials Database"}, "values": {"filled_shells": {"Zr 4d": {"electrons_per_atom": 3.1, "centre_eV": -1.65, "lower_mark_eV": -4.7, "upper_mark_eV": -0.2}, "Ni 3d": {"electrons_per_atom": 8.8, "centre_eV": -2.27, "lower_mark_eV": -3.1, "upper_mark_eV": -0.9}, "Pb 6s": {"electrons_per_atom": 1.5, "centre_eV": -9.13, "lower_mark_eV": -10.0, "upper_mark_eV": -6.5}, "Pb 6p": {"electrons_per_atom": 3.0, "centre_eV": -2.53, "lower_mark_eV": -4.5, "upper_mark_eV": -0.9}}, "states_at_the_fermi_level_per_eV_per_atom": 0.84, "mean_states_per_eV_per_atom_in_ranges_from_the_fermi_level": {"−1.5 to 0 eV": 0.87, "−0.3 to 0 eV": 1.07, "0 to 0.3 eV": 0.65, "0 to 1.5 eV": 0.55}, "shares_at_the_fermi_level_percent": {"Zr 4d": 78, "Ni 3d": 9, "Pb 6p": 7, "the rest": 6}, "states_at_the_fermi_level_per_eV_per_atom_of_its_element": {"Zr 4d": 1.18, "Ni 3d": 0.71, "Pb 6s": 0.012, "Pb 6p": 0.16}}, "ground_state": {"method": "r²SCAN", "program": "our DFT code", "energy_above_hull_meV_per_atom": 0, "magnetic_order": "none"}, "notes_on_the_results": {"notes": ["Within 1.5 eV of the Fermi level the density of states, per eV and atom and averaged over about 0.1 eV, is highest (1.13) at −0.15 eV. It stays above half of that from −1.53 to +0.62 eV, which reaches beyond those 1.5 eV. Within 1.5 eV of the Fermi level it is lowest (0.39) at +0.95 eV."]}, "run_times": {"this_property": ["Our DFT code, r²SCAN single point with density of states (18 atoms, 150 k-points, 891-point k-mesh for the density of states): 40 s on 16 vCPUs (AMD EPYC)."]}}